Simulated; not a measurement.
{"formula": "Sn2TeSe6", "space_group": "C2/m", "property": "point defect", "of": {"defect": "Te vacancy"}, "method": {"name": "r²SCAN+rVV10 supercell at one k-point, searched from several starting structures in PBEsol, corrected for its size, and set against HSE06's band edges", "program": "VASP 6.6.1, with our DFT code for the band edges and the permittivity, and pydefect 0.10.1 for the correction"}, "notes": ["Charges from +2 to −4 were calculated, in a supercell of 54 atoms whose images lie 11.6 Å apart. There, at one mean-value k-point, away from Γ, VASP relaxed 49 defect structures with PBEsol, and then, with r²SCAN+rVV10, the best at each charge that the defect held. A relaxation stops, often at its first step in the second functional, once it is predicted to gain under 4 meV more in the first or 8 meV in the second, and that gain is counted. One that runs out of steps may have up to 50 meV left. The size correction (after Kumagai and Oba) uses a static permittivity of 9 to 66 by axis."], "caution": "Some of these results are doubtful; see the notes after them.", "structure": {"cell": {"a": 16.674, "b": 3.864, "c": 7.734, "beta": 103.06}, "sites": [["Sn", "4i", 0.3327, 0, 0.6649], ["Te", "2a", 0, 0, 0], ["Se", "4i", 0.1725, 0, 0.0898], ["Se", "4i", 0.166, 0, 0.5824], ["Se", "4i", 0.5002, 0, 0.7376]], "relaxed_in": "r²SCAN+rVV10", "starting_structure": "a calculated one from the Alexandria database"}, "values": {"host_band_gap_eV": 0.59, "stable_charges": [0], "transition_levels": [], "formation_energy_with_fermi_level_at_valence_band_top_eV": {"+2": 1.54, "+1": 1.52, "0": 1.44, "-2": 2.78, "-3": 4.0}, "formation_energy_with_fermi_level_in_mid_gap_eV": 1.44, "growth_for_these_energies": {"favours_the_defect": "most", "chemical_potentials_from_elements_at_0_K_eV": {"Te": -0.04}, "in_equilibrium_with": ["the phases into which the crystal would decompose, in its place", "elemental Se", "solid TeSe₂ from the Materials Project"]}, "opposite_growth": {"chemical_potentials_from_elements_at_0_K_eV": {"Te": -0.03}, "in_equilibrium_with": ["the phases into which the crystal would decompose, in its place", "solid TeSe₂ from the Materials Project", "solid Te₂Se from our own calculations"], "adds_to_formation_energy_eV": 0.02}}, "ground_state": {"method": "r²SCAN+rVV10", "program": "our DFT code", "energy_above_hull_meV_per_atom": 8, "magnetic_order": "none"}, "notes_on_the_results": {"notes": ["Aligned by the mean electrostatic potential, HSE06's valence-band top lies 0.12 eV below r²SCAN+rVV10's, and its conduction-band bottom 0.16 eV above r²SCAN+rVV10's, whose gap is 0.31 eV with the supercell's settings. These values leave out spin–orbit coupling, which hardly changes the ground state's gap. Unless it is said below, a deep level stays put while those edges move, so its depth changes by that edge's shift.", "The defect is neutral at every Fermi level, with no level in the gap. No positive state was found to be stable in the gap (though the crossing (+1/0) lies only 0.07 eV inside the valence band). No negative state was found to be stable in the gap (though the crossing (0/−2) lies only 0.08 eV inside the conduction band).", "At a charge of 0, one Se atom nearby moves 2.5 Å, into the empty site, and then has 4 Se at 2.60 to 2.75 Å.", "At a charge of +2 it or the atoms near it can rearrange, but the best such structure that was found misses being stable by 0.10 eV where it comes nearest: one Se atom nearby moves 2.9 Å, into the empty site, and then has 5 Se at 2.40 to 2.79 Å.", "These energies put the crystal 8 meV per atom above its competing phases of other formulas, which is within the functional's error, so it is taken as level with them, which narrows the chemical potentials' range or fixes them.", "At a charge of −2 or above, the vacancy's holes can bond the anions around it in many ways. So further starting structures brought those anions together, or moved one towards the empty site. The most promising new structures, if any, were also relaxed in r²SCAN+rVV10, and count where it finds them clearly lower. A still lower one isn't ruled out. Not every starting structure settled in the search for a distortion that traps a hole at a charge of −2, so a lower state at a charge of −1 may have been missed.", "These numbers aren't settled, and are only for information. With the Fermi level at the valence-band top, the formation energy came out at 5.02 eV at a charge of −4.", "At a charge of 0 it has in effect become Se on Te's site beside a vacancy of Se. No barrier to that change was calculated, so a plain vacancy may persist, with other levels. Only the nearest neighbours are listed, so longer bonds may be left out.", "The remaining notes are on the crystal's structure and ground state.", "In r²SCAN+rVV10, a gap as narrow as this crystal's is often half the real one, or less."], "on_the_method": {"known_error": "This sort of defect wasn't checked systematically, but donors' levels deeper than 0.1 eV were 0.4 eV from measured ones on average, and anion vacancies' 0.6 eV; formation energies were 0.5 eV off for Schottky and Frenkel pairs, nearly all in halides, and a like calculation of neutral oxygen vacancies was 0.8 eV off."}}, "run_times": {"this_property": ["Our DFT code, r²SCAN single point, 2 runs (9 atoms): 8 s (36 k-points) and 15 s (160 k-points) on 4 vCPUs (AMD EPYC).", "Our DFT code, r²SCAN single point with band energies (9 atoms, 96 k-points, bands at 170 k-points): 19 s on 16 vCPUs (AMD EPYC).", "Our DFT code, r²SCAN single point with band energies (9 atoms, 96 k-points, bands at 53 k-points): 19 s on 4 vCPUs (AMD EPYC).", "Our DFT code, HSE06 single point with band energies (9 atoms, 80 k-points, bands at 6 k-points): 4.0 min on 16 vCPUs (Intel Xeon).", "Our DFT code, r²SCAN single point with band energies (9 atoms, 96 k-points, bands at 4 k-points): 20 s on 4 vCPUs (Intel Xeon).", "Our DFT code, r²SCAN DFPT Γ-point phonons, permittivity and Born charges with their ground state (9 atoms, 96 k-points, 288-point k-mesh for the density and further k-points of its own for the field's response): 4.3 min on 16 vCPUs (Intel Xeon).", "pydefect, finite-size charge corrections, 45 runs: 2 to 7 s each on 4 vCPUs, summing to 2.2 min.", "Its runs, timed or not, include those on the perfect crystal, and any on an element, but not those behind its hull of competing phases."]}}